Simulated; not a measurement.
{"formula": "Rb2Th2Se5", "space_group": "Cmce", "property": "relaxed structure and formation energy", "method": {"name": "r²SCAN+rVV10", "program": "our DFT code"}, "notes": ["A learned potential took the relaxation's first steps, and DFT finished it. No distortion of lower symmetry was looked for, except any that an order of spins or orbitals brings, so the crystal may be unstable against one.", "The values with spin–orbit coupling rest on a further run, with no atom moved. All the others leave it out. In our tests on ThN and ThTe, the coupling raised the formation energy by 0.01 eV per atom in our DFT code, but by 0.06 and 0.03 in VASP.", "The hull is built from a list of measured and predicted phases of these elements, in the same method. Most of those were relaxed by a learned potential and then loosely by DFT, which in a few left the potential's cell as it was.", "In our tests the cohesive energies of Th to Cm missed by up to 1 eV per atom.", "A label such as Se1 counts that element's sites, in the structure's order.", "The formation energy is relative to bcc Rb, fcc Th and trigonal Se.", "Our list of phases has no other structure of this formula, so none was compared.", "Thorium has no stable isotope, so this crystal is radioactive.", "The gap in r²SCAN+rVV10 is typically 20 to 30% too narrow, by our tests.", "With spin–orbit coupling a gap in r²SCAN+rVV10 is usually too narrow, so it needn't be nearer the real one than the gap without."], "structure": {"cell": {"a": 16.484, "b": 8.175, "c": 8.18}, "sites": [["Rb", "8d", 0.2061, 0, 0], ["Th", "8f", 0, 0.1632, 0.3367], ["Se", "4a", 0, 0, 0], ["Se", "16g", 0.1123, 0.1445, 0.6444]], "relaxed_in": "r²SCAN+rVV10", "before_relaxation": {"source": "a calculated one from the Alexandria database", "space_group": "Cmce", "cell": {"a": 16.823, "b": 8.231, "c": 8.24}, "sites": [["Rb", "8d", 0.205, 0, 0], ["Th", "8f", 0, 0.1638, 0.3362], ["Se", "4a", 0, 0, 0], ["Se", "16g", 0.1102, 0.1435, 0.6434]]}}, "values": {"formation_energy_eV_per_atom": -1.899, "energy_above_hull_meV_per_atom": 4, "cohesive_energy_eV_per_atom": 5.0, "band_gap_eV": 1.15, "gap_is_direct": true, "least_direct_gap_eV": 1.15, "density_g_per_cm3": 6.21, "volume_Å3_per_atom": 30.62, "magnetic_order": "none", "formation_energy_with_spin_orbit_eV_per_atom": -1.898, "band_gap_with_spin_orbit_eV": 0.95, "least_direct_gap_with_spin_orbit_eV": 0.96, "dimensions_of_bonding": 3, "is_polar": false, "nearest_neighbours_Å": {"Th–Se": 2.89, "Rb–Se": 3.4}, "neighbours": {"Rb": "7 Se (1 at 3.40, 2 at 3.43 and 4 at 3.50 Å)", "Th": "8 Se (2 at 2.89, 2 at 3.06 and 4 at 3.13 Å) and 1 Th at 3.78 Å", "Se1": "4 Th at 3.06 Å and 2 Rb at 3.40 Å", "Se2": "3 Th (1 at 2.89 and 2 at 3.13 Å) and 3 Rb (1 at 3.43 and 2 at 3.50 Å)"}, "lowest_mixture_of_other_formulas": [{"formula": "Rb2ThSe3", "space_group": "C2/m", "share_of_atoms": 0.556, "formation_energy_eV_per_atom": -1.828, "structure_is_from": "Alexandria"}, {"formula": "Rb2Th7Se15", "space_group": "P2_1/c", "share_of_atoms": 0.444, "formation_energy_eV_per_atom": -1.998}], "energy_above_that_mixture_meV_per_atom": 4}, "notes_on_the_results": {"notes": ["Through its 8 Se, Th shares faces with 5 Th, and corners with 2 Th. That count leaves out Rb.", "The relaxed crystal is itself among the listed phases, one from Alexandria.", "No moments survive from a start with parallel spins.", "The band gap is direct, at the zone-boundary point k = (1, 0, 0). The valence bands are as high at Γ, to within 0.01 eV. Here k is in the reciprocal axes of the conventional cell."], "on_the_method": {"known_error": "On compounds with a large volume per atom in our tests, it missed measured formation enthalpies by 0.06 eV per atom and volumes by 1.7% on average. Its competing phases and elements may have used any of our builds. Put on one zero, their energies agreed within 0.13 meV per atom in nine of ten, but about one magnetic run in fifty ended in another state."}}, "run_times": {"relaxation_and_ground_state": ["The learned potential PET-MAD, first guess at the structure, which DFT may not use (18 atoms): 22 s on 4 vCPUs (AMD EPYC).", "Our DFT code, r²SCAN+rVV10 single point, 2 runs (18 atoms): 14 s (90 k-points) and 17 s (3×3×3 k-mesh, spin-polarised) on 16 vCPUs (Intel Xeon).", "Our DFT code, r²SCAN+rVV10 single point (18 atoms, 3×3×3 k-mesh): 16 s on 4 vCPUs (Intel Xeon).", "Our DFT code, r²SCAN+rVV10 relaxation (18 atoms, 3×3×3 k-mesh, 6 steps): 19 s on 16 vCPUs (Intel Xeon).", "Our DFT code, r²SCAN+rVV10 single point with band energies, 2 runs (18 atoms, 3×3×3 k-mesh): 12 s (bands at 17 k-points) and 28 s (bands at 47 k-points) on 16 vCPUs (Intel Xeon).", "Our DFT code, r²SCAN+rVV10 single point with band energies (18 atoms, 3×3×3 k-mesh, bands at 8 k-points): 27 s on 4 vCPUs (Intel Xeon).", "Our DFT code, r²SCAN+rVV10+SOC single point with band energies, 2 runs (18 atoms, 3×3×3 k-mesh): 43 s (bands at 10 k-points) and 44 s (with a search for the band edges over many further k-points) on 16 vCPUs (Intel Xeon).", "Together these used 52 vCPU-minutes."]}}